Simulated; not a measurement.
{"formula": "C8H4MnO4", "space_group": "P2/c", "property": "relaxed structure and formation energy", "method": {"name": "r²SCAN+rVV10", "program": "dft", "known_error": "On molecular and organic crystals with hydrogen in our tests, none with a Hubbard U, it put 14 formation energies 0.1 eV per atom below their measured enthalpies, and made volumes 5% too small, on average. Its competing phases and elements may have used any of our builds. Put on one zero, their energies agreed within 0.13 meV per atom in nine of ten, but about one magnetic run in fifty ended in another state."}, "notes": ["The hull is built from a list of measured and predicted phases of these elements, in the same method. Most of those were relaxed by a learned potential and then loosely by DFT, which in a few left the potential's cell as it was.", "In our tests the cohesive energies of 22 transition metals missed by 0.4 eV per atom on average, and a compound carries its elements' errors in proportion.", "The formation energy leaves out zero-point energy, which matters with so much hydrogen.", "An organic compound can lie far above the hull and still keep, since its bonds change only over high barriers.", "The groups are judged by their atoms' distances, and leave out bonds to metals.", "A label such as H1 counts that element's sites, in the structure's order.", "The formation energy is relative to antiferromagnetic δ-Mn (lower in r²SCAN+rVV10 than its usual form), H₂ molecules, graphite and O₂ molecules.", "Our list of phases has no other structure of this formula, so none was compared.", "Its gap is called direct or indirect in the zone of the magnetic cell, which is twice as large as the crystal's primitive cell and folds its bands.", "Without a U, the gap in r²SCAN+rVV10 of a compound with moments on an open d shell can be several times too narrow.", "r²SCAN+rVV10 can choose the wrong magnetic order, or give one to a crystal that really has none."], "structure": {"cell": {"a": 4.643, "b": 13.312, "c": 6.166, "beta": 114.97}, "sites": [["Mn", "2e", 0, 0.0548, 0.25], ["H", "4g", 0.2707, 0.492, 0.9076], ["H", "4g", 0.4499, 0.3292, 0.4378], ["C", "4g", 0.1541, 0.4211, 0.8384], ["C", "4g", 0.1568, 0.239, 0.8396], ["C", "4g", 0.3082, 0.3308, 0.9252], ["C", "4g", 0.3441, 0.1477, 0.9603], ["O", "4g", 0.2015, 0.0697, 0.9876], ["O", "4g", 0.3598, 0.1547, 0.4576]], "relaxed_in": "r²SCAN+rVV10", "before_relaxation": {"source": "a measured one from the Crystallography Open Database", "space_group": "P2/c", "cell": {"a": 4.664, "b": 13.625, "c": 6.339, "beta": 115.82}, "sites": [["Mn", "2e", 0, 0.0528, 0.25], ["H", "4g", 0.2554, 0.4713, 0.9006], ["H", "4g", 0.4873, 0.3247, 0.4582], ["C", "4g", 0.1526, 0.4124, 0.839], ["C", "4g", 0.1561, 0.2352, 0.8407], ["C", "4g", 0.305, 0.3243, 0.9243], ["C", "4g", 0.3412, 0.1458, 0.9611], ["O", "4g", 0.1976, 0.0702, 0.9867], ["O", "4g", 0.3638, 0.1515, 0.4569]]}}, "values": {"formation_energy_eV_per_atom": -0.577, "energy_above_hull_meV_per_atom": 187, "cohesive_energy_eV_per_atom": 5.63, "band_gap_eV": 1.95, "gap_is_direct": true, "least_direct_gap_eV": 1.95, "density_g_per_cm3": 2.11, "volume_Å3_per_atom": 10.16, "magnetic_order": "antiferromagnetic", "kind_of_order_is_decided_in_this_method": true, "net_moment_μB_per_formula_unit": 0.0, "covalent_groups_of_non_metals_per_formula_unit": {"C8H4O4": 1}, "dimensions_of_bonding": 2, "is_polar": false, "nearest_neighbours_Å": {"H–C": 1.08, "C–O": 1.25, "C–C": 1.39, "Mn–O": 2.1}, "neighbours": {"Mn": "6 O (2 at 2.10, 2 at 2.15 and 2 at 2.19 Å)", "H1 and H2": "1 C at 1.08 Å", "C1 and C3": "1 H at 1.08 Å and 2 C at 1.39 to 1.40 Å (C–C–C 120 to 121°)", "C2": "3 C (1 at 1.40, 1 at 1.41 and 1 at 1.50 Å)", "C4": "2 O at 1.25 and 1.28 Å (123° apart) and 1 C at 1.50 Å", "O1": "1 C at 1.28 Å and 2 Mn at 2.15 and 2.19 Å", "O2": "1 C at 1.25 Å and 1 Mn at 2.10 Å (C–O–Mn 131°)"}, "shortest_distances_of_other_pairs_Å": {"Mn–Mn": 3.41}, "lowest_mixture_of_other_formulas": [{"formula": "C", "share_of_atoms": 0.451}, {"formula": "H2O", "space_group": "R-3", "share_of_atoms": 0.294, "formation_energy_eV_per_atom": -1.067, "structure_is_from": "the Materials Project"}, {"formula": "MnO(OH)", "space_group": "P2_1/c", "share_of_atoms": 0.157, "formation_energy_eV_per_atom": -1.754, "structure_is_from": "the Materials Project"}, {"formula": "MnCO3", "space_group": "R-3c", "share_of_atoms": 0.098, "formation_energy_eV_per_atom": -1.782, "structure_is_from": "the Materials Project"}], "energy_above_that_mixture_meV_per_atom": 187}, "measured": ["Measured at an unlisted temperature: a = 4.664 Å, b = 13.625 Å, c = 6.339 Å and β = 115.82° (Li et al., CrystEngComm, 2013; COD 7214527). The relaxed volume is 4.7% smaller. In the measured cell, the relaxed fractional coordinates put every atom but H within 0.12 Å of its measured place, and every H within 0.29 Å. A measured place of H is often rough, above all where it was found with X-rays, which hardly see H and put it too near the atom that it is bonded to.", "Measured: volume 10.66 Å³/atom (296 K, diffraction)."], "notes_on_the_results": {"notes": ["DFT reaches this structure both by itself and after a learned potential has taken the relaxation's first steps. No distortion of lower symmetry was looked for, except any that an order of spins or orbitals brings, so the crystal may be unstable against one.", "Through its 6 O, Mn shares edges with 2 Mn. That count leaves out C.", "The strongest bonds, judged by their lengths, form layers, and the shortest contact between those is H–H at 1.96 Å. Between atoms other than H it is C–C at 3.58 Å."]}, "run_times": {"relaxation_and_ground_state": ["The learned potential PET-OMat, first guess at the structure, which DFT may not use (34 atoms): 16 s on 4 vCPUs (Intel Xeon).", "r²SCAN+rVV10 single point, 18 runs (spin-polarised): from 6 s (34 atoms, 40 k-points, light settings) to 31 s (136 atoms, 8 k-points, light settings) on 16 vCPUs (AMD EPYC), summing to 3.6 min.", "r²SCAN+rVV10 relaxation, 7 runs (spin-polarised): from 12 s (34 atoms, 30 k-points, 2 steps) to 94 s (68 atoms, 72 k-points, 5 steps) on 16 vCPUs (AMD EPYC), summing to 3.8 min.", "r²SCAN+rVV10 single point with band energies, 2 runs (68 atoms, 72 k-points, spin-polarised): 65 s (bands at 36 k-points) and 84 s (bands at 69 k-points) on 16 vCPUs (AMD EPYC).", "Together these used 2.7 vCPU-hours."]}}